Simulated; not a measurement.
{"series": "Mo through monolayer 1H-MoS₂ with no defect, under biaxial tension", "what_changes": "the strain", "about": "These values are gathered from the members' own records, and the series may have further members that aren't given here. A pair of members is compared in the methods that have both. The methods disagree on it if two put it in opposite orders, each by more than any stated margin, and it's otherwise too close to tell if one is within that margin. Signs are counted likewise. A percentage is null where the mean size is within the margin. Agreement between methods doesn't show that they're right.", "quantities": [{"quantity": "the barrier for one neutral atom to pass through, from where it lands on the upper face (0 where it falls into the opening; a low one can hide a deep trap, as it leaves out the energy to get away), in eV", "methods_and_checks": ["Plane-wave PAW DFT in our DFT code, on a neutral, free-standing sheet. r²SCAN+rVV10 (in TaS₂ and NbS₂, rev-vdW-DF2) relaxed the minima and paths, which the learned potential PET-MAD-S 1.6 proposed, and the other functionals are single points at its structures. The barriers are unchecked, as we found no measured one for a metal's passage through a known opening. Against related measurements, mostly on supported sheets or bulk crystals, r²SCAN+rVV10 missed two of our marks. Taking a top under the free atom's energy plus 0.3 eV as passable, it gave 4 of 5 reported outcomes (3 of them inferred with DFT's help), but not the only one that was blocked, Au at bilayer silica. For K on graphene it gave a binding 46% (0.46 eV) stronger, and a height just over 7% lower, than those on graphite, against marks of 25% and 7%. It met our marks on 6 bond lengths in graphene's holes (1.2% off on average; 4 are EXAFS fits of N-doped carbon powders) and on adatoms' sites and magnetism (5 of 6 right, but not Co's site). The search can miss a lower path or minimum. A second one, with other random starts and twice the effort, moved 5 of 58 random cases' barriers by over 0.1 eV: one down by 0.4 eV (53%), and four up by 8 to 14%. Another learned potential led DFT to a barrier over 0.1 eV lower in 2 of 27 (by 4 to 5%), and to such a deeper minimum in 1 of 28 (by 7% of its binding). Cells about twice as large moved 10 barriers by 0.05 eV on average (1.5% of their mean, but 45% of the smallest), and their binding energies by up to 7%, though the cases that depend most on the k-mesh weren't among them. In 4 cases VASP, on the same structures, differed by up to 0.02 eV in the barrier (at most 8%) and up to 0.13 eV in the binding energy (29% of that one)."], "members": [{"member": "0%", "note": "A trap lies on the path, out of which the atom has to climb about 3.3 eV in r²SCAN+rVV10, more than the barrier from above. In r²SCAN+rVV10 the cell's moment is 4 μB at the upper landing and 2 at the top, so the barrier assumes that the spin changes freely on the way. At the top an electronic state lies 0.10 eV under the one that the band followed. Its energy is given, though the structure isn't that state's own saddle.", "r²SCAN+rVV10": 2.09, "HSE06+rVV10": 1.69, "rev-vdW-DF2": 1.87, "RPBE": 2.33}, {"member": "2%", "note": "A trap lies on the path, out of which the atom has to climb about 2.1 eV in r²SCAN+rVV10, more than the barrier from above. In r²SCAN+rVV10 the cell's moment is 4 μB at the upper landing and 2 at the top, so the barrier assumes that the spin changes freely on the way.", "r²SCAN+rVV10": 1.16, "HSE06+rVV10": 0.8, "rev-vdW-DF2": 0.97, "RPBE": 1.31}, {"member": "4%", "note": "A trap lies on the path, out of which the atom has to climb about 1.8 eV in r²SCAN+rVV10, more than the barrier from above. A negative barrier means that those single points put the top's structure under the landing's, so that they show no barrier at that structure. In r²SCAN+rVV10 the cell's moment is 4 μB at the upper landing and 0 at the top, so the barrier assumes that the spin changes freely on the way. The finer k-mesh moved r²SCAN+rVV10's barrier from 0.31 to 0.25 eV, so it probably depends on the cell's size too. On that mesh the guest leaves a band partly filled, which at this coverage costs an energy that a lone atom wouldn't pay.", "r²SCAN+rVV10": 0.25, "HSE06+rVV10": 0.1, "rev-vdW-DF2": -0.3, "RPBE": 0.12}, {"member": "6%", "note": "A trap lies on the path, out of which the atom has to climb about 2.1 eV in r²SCAN+rVV10, more than the barrier from above. A negative barrier means that those single points put the top's structure under the landing's, so that they show no barrier at that structure. In r²SCAN+rVV10 the cell's moment is 6 μB at the upper landing and 2 at the top, so the barrier assumes that the spin changes freely on the way. The finer k-mesh moved r²SCAN+rVV10's barrier from 0.20 to 0.13 eV, so it probably depends on the cell's size too. On that mesh the guest leaves a band partly filled, which at this coverage costs an energy that a lone atom wouldn't pay.", "r²SCAN+rVV10": 0.13, "HSE06+rVV10": 0.22, "rev-vdW-DF2": -0.26, "RPBE": 0.0}], "agreement": {"margin": 0.1, "all methods": {"on_each_member's_sign": {"agree": 2, "disagree": 2}, "on_each_pair's_order": {"agree": 5, "disagree": 1}}, "HSE06+rVV10 against r²SCAN+rVV10": {"on_each_member's_sign": {"agree": 3, "disagree": 0, "too_close_to_tell": 1}, "on_each_pair's_order": {"agree": 5, "disagree": 1}, "mean_difference": -0.205, "mean_absolute_difference_as_percent_of_the_mean_size": 27.5, "mean_absolute_difference_in_changes_between_members_as_percent_of_their_mean_size": 24.7}, "rev-vdW-DF2 against r²SCAN+rVV10": {"on_each_member's_sign": {"agree": 2, "disagree": 2}, "on_each_pair's_order": {"agree": 5, "disagree": 0, "too_close_to_tell": 1}, "mean_difference": -0.337, "mean_absolute_difference_as_percent_of_the_mean_size": 37.2, "mean_absolute_difference_in_changes_between_members_as_percent_of_their_mean_size": 18.4}, "RPBE against r²SCAN+rVV10": {"on_each_member's_sign": {"agree": 3, "disagree": 0, "too_close_to_tell": 1}, "on_each_pair's_order": {"disagree": 0}, "mean_difference": 0.0325, "mean_absolute_difference_as_percent_of_the_mean_size": 17.9, "mean_absolute_difference_in_changes_between_members_as_percent_of_their_mean_size": 20.5}}}, {"quantity": "the atom's binding energy in the deepest minimum that was found at the opening with the sheet's atoms in their places, from the free atom (positive where it binds), in eV", "methods_and_checks": ["Plane-wave PAW DFT in our DFT code, on a neutral, free-standing sheet. r²SCAN+rVV10 (in TaS₂ and NbS₂, rev-vdW-DF2) relaxed the minima and paths, which the learned potential PET-MAD-S 1.6 proposed, and the other functionals are single points at its structures. The barriers are unchecked, as we found no measured one for a metal's passage through a known opening. Against related measurements, mostly on supported sheets or bulk crystals, r²SCAN+rVV10 missed two of our marks. Taking a top under the free atom's energy plus 0.3 eV as passable, it gave 4 of 5 reported outcomes (3 of them inferred with DFT's help), but not the only one that was blocked, Au at bilayer silica. For K on graphene it gave a binding 46% (0.46 eV) stronger, and a height just over 7% lower, than those on graphite, against marks of 25% and 7%. It met our marks on 6 bond lengths in graphene's holes (1.2% off on average; 4 are EXAFS fits of N-doped carbon powders) and on adatoms' sites and magnetism (5 of 6 right, but not Co's site). The search can miss a lower path or minimum. A second one, with other random starts and twice the effort, moved 5 of 58 random cases' barriers by over 0.1 eV: one down by 0.4 eV (53%), and four up by 8 to 14%. Another learned potential led DFT to a barrier over 0.1 eV lower in 2 of 27 (by 4 to 5%), and to such a deeper minimum in 1 of 28 (by 7% of its binding). Cells about twice as large moved 10 barriers by 0.05 eV on average (1.5% of their mean, but 45% of the smallest), and their binding energies by up to 7%, though the cases that depend most on the k-mesh weren't among them. In 4 cases VASP, on the same structures, differed by up to 0.02 eV in the barrier (at most 8%) and up to 0.13 eV in the binding energy (29% of that one)."], "members": [{"member": "0%", "note": "In r²SCAN+rVV10 a minimum with an atom of the sheet out of its place lies 0.74 eV deeper. At the top an electronic state lies 0.10 eV under the one that the band followed. Its energy is given, though the structure isn't that state's own saddle.", "r²SCAN+rVV10": 1.66, "HSE06+rVV10": 1.67, "rev-vdW-DF2": 2.47, "RPBE": 1.31}, {"member": "2%", "r²SCAN+rVV10": 2.41, "HSE06+rVV10": 2.47, "rev-vdW-DF2": 3.16, "RPBE": 1.98}, {"member": "4%", "note": "The finer k-mesh moved r²SCAN+rVV10's barrier from 0.31 to 0.25 eV, so it probably depends on the cell's size too. On that mesh the guest leaves a band partly filled, which at this coverage costs an energy that a lone atom wouldn't pay.", "r²SCAN+rVV10": 3.2, "HSE06+rVV10": 3.29, "rev-vdW-DF2": 3.89, "RPBE": 2.68}, {"member": "6%", "note": "The finer k-mesh moved r²SCAN+rVV10's barrier from 0.20 to 0.13 eV, so it probably depends on the cell's size too. On that mesh the guest leaves a band partly filled, which at this coverage costs an energy that a lone atom wouldn't pay.", "r²SCAN+rVV10": 3.99, "HSE06+rVV10": 4.18, "rev-vdW-DF2": 4.61, "RPBE": 3.39}], "agreement": {"margin": 0.1, "all methods": {"on_each_member's_sign": {"agree": 4, "disagree": 0}, "on_each_pair's_order": {"disagree": 0}}, "HSE06+rVV10 against r²SCAN+rVV10": {"on_each_member's_sign": {"agree": 4, "disagree": 0}, "on_each_pair's_order": {"disagree": 0}, "mean_difference": 0.0875, "mean_absolute_difference_as_percent_of_the_mean_size": 3.1, "mean_absolute_difference_in_changes_between_members_as_percent_of_their_mean_size": 7.3}, "rev-vdW-DF2 against r²SCAN+rVV10": {"on_each_member's_sign": {"agree": 4, "disagree": 0}, "on_each_pair's_order": {"disagree": 0}, "mean_difference": 0.718, "mean_absolute_difference_as_percent_of_the_mean_size": 25.5, "mean_absolute_difference_in_changes_between_members_as_percent_of_their_mean_size": 8.1}, "RPBE against r²SCAN+rVV10": {"on_each_member's_sign": {"agree": 4, "disagree": 0}, "on_each_pair's_order": {"disagree": 0}, "mean_difference": -0.475, "mean_absolute_difference_as_percent_of_the_mean_size": 16.9, "mean_absolute_difference_in_changes_between_members_as_percent_of_their_mean_size": 10.8}}}]}